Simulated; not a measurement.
{"formula": "TaCoIrZn", "space_group": "F-43m", "property": "plasma frequency and Fermi velocity", "method": {"name": "r²SCAN", "program": "The DFT code and BoltzTraP2 26.3.1", "known_error": "In our tests on 28 metals, its plasma frequencies missed the measured ones by 13% in the median and were mostly too high, most of all in the magnets Fe and FeSn, at 1.7 and 2.6 times the measured."}, "notes": ["BoltzTraP2 interpolated the bands from 432 irreducible k-points. The sums over the Fermi surface are at 300 K, without spin–orbit coupling, averaged over magnetic domains. The plasma frequency is Drude's, unscreened. All electrons are taken to have one mean free path λ, which isn't calculated. Correlations that make electrons heavier are left out.", "These are the figures of the magnetic order that is given, and can change much with that order."], "caution": "The crystal's structure or ground state is in some doubt; see the notes after the results.", "values": {"plasma_frequency_eV": 3.02, "rms_fermi_velocity_1e5_m_per_s": 4.0, "resistivity_times_mean_free_path_1e-16_ohm_m2": 23.1}, "structure": {"cell": {"a": 6.087}, "sites": [["Ta", "4a", 0, 0, 0], ["Co", "4c", 0.25, 0.25, 0.25], ["Ir", "4d", 0.75, 0.75, 0.75], ["Zn", "4b", 0.5, 0.5, 0.5]], "relaxed_in": "r²SCAN", "starting_structure": "a calculated one from the Alexandria database"}, "ground_state": {"method": "r²SCAN", "program": "dft", "energy_above_hull_meV_per_atom": 0, "magnetic_order": "antiferromagnetic"}, "notes_on_the_results": {"notes": ["On their own k-mesh, these sums have 0.31 states per eV and atom at the Fermi level.", "The remaining notes are on the crystal's structure and ground state.", "The crystal's relaxation moved far from the starting structure.", "The crystal's relaxation began in space group I-4m2 with 4 atoms in the primitive cell, and ended within 0.03 Å of the higher symmetry of space group F-43m.", "Only some starts reach its moments, and DFT often gives such a metal moments that the real one lacks, so this one's may not be real."]}, "run_times": {"this_property": ["r²SCAN single point with band energies, 5 runs (8 atoms, 768 k-points, spin-polarised): from 19 s (bands at 75 k-points) to 35 s (bands at 320 k-points) on 16 vCPUs, summing to 2.3 min.", "BoltzTraP2, band interpolation and Boltzmann transport, 3 runs (8 atoms, 6 bands): from 4 s (180 irreducible k-points) to 5 s (432 irreducible k-points) on 4 vCPUs (AMD EPYC), summing to 14 s.", "Together these used 38 vCPU-minutes."]}}